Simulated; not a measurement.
{"formula": "Cs2CuF4", "space_group": "I4/mmm", "property": "effective masses", "method": {"name": "r²SCAN without spin–orbit coupling or phonons, as the bare bands' conductivity masses, averaged over each edge's carriers at 300 K", "program": "The DFT code and BoltzTraP2 26.3.1"}, "notes": ["A carrier's mass is the harmonic mean over directions.", "The distance to the next band is the least at one k-point, among the states within 0.1 eV of the edge.", "A density-of-states mass is that of one band with both spins which would hold as many carriers.", "The moments are held in their order, which a real crystal may have lost at 300 K. Another order, even of nearly the same energy, can halve or double a heavy mass.", "Values are capped at 50 mₑ. A heavier mass is only rough, and the interpolation's noise can make it far too light.", "Coordinates of k are in the reciprocal axes of the conventional cell.", "The remaining notes are on the crystal's structure and ground state.", "r²SCAN can choose the wrong magnetic order, or give one to a crystal that really has none."], "caution": "Some of these results are doubtful; see the notes after them.", "values": {"electron_mass_mₑ": 15, "electron_masses_by_direction_mₑ": {"in the ab plane": 10, "along c": "over 50"}, "electron_density_of_states_mass_mₑ": 11, "effective_density_of_conduction_states_at_300_K_per_cm3": 9e+20, "conduction_bottom_at": "zone-boundary point k = (0.5, 0.5, 0)", "distance_to_the_next_conduction_band_of_its_spin_eV": 1.97, "distance_to_the_conduction_bottom_of_the_other_spin_eV": 1.92, "hole_mass_mₑ": 28, "hole_masses_by_direction_mₑ": {"in the ab plane": 19, "along c": "over 50"}, "hole_density_of_states_mass_mₑ": 14, "effective_density_of_valence_states_at_300_K_per_cm3": 1.3e+21, "valence_top_at": "zone-boundary point k = (0, 0, 1)", "distance_to_the_next_valence_band_of_its_spin_eV": 0.95, "distance_to_the_valence_top_of_the_other_spin_eV": 0.65}, "structure": {"cell": {"a": 6.597, "c": 7.847}, "sites": [["Cs", "4d", 0, 0.5, 0.25], ["Cu", "2a", 0, 0, 0], ["F", "8h", 0.2007, 0.2007, 0]], "relaxed_in": "r²SCAN", "starting_structure": "a calculated one from the Alexandria database"}, "ground_state": {"method": "r²SCAN", "program": "dft", "energy_above_hull_meV_per_atom": 47, "magnetic_order": "ferromagnetic", "kind_of_order_is_decided_in_this_method": false}, "notes_on_the_results": {"notes": ["Electrons, whose edge lies at the zone-boundary point k = (0.5, 0.5, 0): 10.2 mₑ in the ab plane and 3700 along c, with a harmonic mean of 15.3. Their density-of-states mass, that of one band with both spins which would hold as many carriers as all their valleys do, is 10.8 mₑ. At the edge's own wavevector, the next band of its spin lies 4.08 eV higher. Among the states within 0.1 eV of the edge, that vertical distance falls to about 1.97 eV. The other spin's edge lies about 1.92 eV higher.", "Holes, whose edge lies at the zone-boundary point k = (0, 0, 1): 19.0 mₑ in the ab plane and 1200 along c, with a harmonic mean of 28.3. Their density-of-states mass, that of one band with both spins which would hold as many carriers as all their valleys do, is 13.6 mₑ. At the edge's own wavevector, the next band of its spin lies 1.19 eV lower. Among the states within 0.1 eV of the edge, that vertical distance falls to about 0.95 eV. The other spin's edge lies about 0.65 eV lower.", "The gap of these bands, 2.33 eV, is well under HSE06's, 5.13, but HSE06 can overstate the gaps of such compounds, so either may be the nearer.", "The remaining notes are on the crystal's structure and ground state.", "The crystal lies 47 meV per atom above another structure of this formula, one built by analogy in space group Cmce.", "The magnetic order is undecided, since the lowest states are too close to rank with confidence.", "The gap depends on the order: in r²SCAN and on the same k-points, another state, with opposed spins and no net moment, has a gap that is 0.10 eV wider.", "Without a U, the gap in r²SCAN of a compound with moments on an open d shell can be several times too narrow."], "on_the_method": {"known_error": "We have no test on magnets or on bands as narrow as its electrons' and holes', whose masses depend strongly on the functional, and whose real carriers often hop as small polarons."}}, "run_times": {"this_property": ["r²SCAN single point with band energies, 2 runs (7 atoms, 6×6×6 k-mesh, spin-polarised): 10 s (bands at 40 k-points) and 13 s (bands at 67 k-points) on 4 vCPUs (AMD EPYC).", "r²SCAN single point with band energies, 2 runs (7 atoms, 6×6×6 k-mesh, bands at 320 k-points, spin-polarised): 8 to 18 s each on 16 vCPUs.", "BoltzTraP2, band interpolation and Boltzmann transport (7 atoms, 2 bands, 67 irreducible k-points): 4 s on 4 vCPUs (Intel Xeon).", "Together these used 8.7 vCPU-minutes."]}}